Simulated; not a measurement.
{"formula": "SrAu6Ge4", "space_group": "I-42m", "property": "plasma frequency and Fermi velocity", "method": {"name": "r²SCAN", "program": "The DFT code and BoltzTraP2 26.3.1", "known_error": "In our tests on 28 metals, its plasma frequencies missed the measured ones by 13% in the median and were mostly too high, most of all in the magnets Fe and FeSn, at 1.7 and 2.6 times the measured."}, "notes": ["BoltzTraP2 interpolated the bands from 219 irreducible k-points. The sums over the Fermi surface are at 300 K, without spin–orbit coupling. The plasma frequency is Drude's, unscreened. All electrons are taken to have one mean free path λ, which isn't calculated. Correlations that make electrons heavier are left out."], "structure": {"cell": {"a": 6.913, "c": 9.667}, "sites": [["Sr", "2a", 0, 0, 0], ["Au", "4c", 0, 0.5, 0], ["Au", "8i", 0.1684, 0.1684, 0.3632], ["Ge", "8i", 0.2049, 0.2049, 0.6384]], "relaxed_in": "r²SCAN", "starting_structure": "a calculated one from the Alexandria database"}, "values": {"plasma_frequency_eV": 3.99, "rms_fermi_velocity_1e5_m_per_s": 7.07, "resistivity_times_mean_free_path_1e-16_ohm_m2": 23.2, "lowest_plasma_frequency_eV": 3.8, "highest_plasma_frequency_eV": 4.08, "resistivity_times_mean_free_path_along_best_axis_1e-16_ohm_m2": 22.8, "resistivity_times_mean_free_path_along_worst_axis_1e-16_ohm_m2": 24.1}, "ground_state": {"method": "r²SCAN", "program": "dft", "energy_above_hull_meV_per_atom": 127, "magnetic_order": "none"}, "notes_on_the_results": {"notes": ["The plasma frequency is 4.08 eV in the ab plane and 3.80 along c, with a root mean square of 3.99. On their own k-mesh, these sums have 0.26 states per eV and atom at the Fermi level.", "The resistivity times λ is 22.8 × 10⁻¹⁶ Ω m² in the ab plane and 24.1 along c, with a harmonic mean of 23.2."]}, "run_times": {"this_property": ["r²SCAN single point with band energies (11 atoms, 192 k-points, bands at 40 k-points): 29 s on 4 vCPUs (AMD EPYC).", "r²SCAN single point with band energies, 4 runs (11 atoms, 192 k-points): from 18 s (bands at 102 k-points) to 42 s (bands at 320 k-points) on 16 vCPUs (AMD EPYC), summing to 2.0 min.", "BoltzTraP2, band interpolation and Boltzmann transport, 3 runs (11 atoms, 5 bands): from 6 s (40 irreducible k-points) to 7 s (219 irreducible k-points) on 4 vCPUs (AMD EPYC), summing to 20 s.", "Together these used 35 vCPU-minutes."]}}